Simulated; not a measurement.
{"material": "amorphous SiO₂/largely crystalline HfO₂ with an oxide layer of 50% Dy and 50% Sn", "family": "dipole layers between amorphous silica and largely crystalline hafnia", "design": {"dopant": "Sn", "codopant": "Dy", "share": 50}, "added_cations_1e14_per_cm2": {"Dy": 3.63, "Sn": 3.63}, "method": "Learned potentials made this structure. NEP89 quenched the two films, and PET-MAD relaxed them, and then, with every mass set to 25 u, melted the middle of the stack at 5000 K, held it at 3200 K for 4.5 ps, cooled it to 1400 K in 9 ps and then to 100 K, and relaxed it. r²SCAN in our DFT code at 500 eV (PAW, Γ point, dipole correction) then relaxed it for up to 12 steps, towards 0.12 eV/Å. Atoms tagged 0 stayed where the potentials put them, and those tagged 2 moved as one body. The undoped stacks' and crystalline oxides' values were calculated beforehand in our DFT code, with the same PAW files. A threshold shift is the vacuum step of a blank, which is the same stack with a layer of HfO₂, less this stack's. The learned potential is poor for open 4f shells, so it melted Y in place of Dy, and only the DFT relaxation tells the two apart. There Dy is trivalent, with its 4f electrons held in the core, so their levels are left out of the gap.", "check_against_measurements": "This method missed its check: for six elements, differences between mean shifts were 0.32 V off, where 0.25 was allowed and predicting no change gives 0.44. That supports a large change's direction, and not its size. The other quantities are unchecked. Measured with Dy alone, in other stacks: about −0.25 V from a 1 nm cap, of which an unknown share reached the interface (Van Elshocht et al., Journal of Vacuum Science and Technology B 27, 209, 2009). No measured shift was compared for Sn.", "limits": "There is no silicon channel, gate metal or fixed charge, and the layer was put at the interface by hand. The potentials have no explicit long-range electrostatics. PET-MAD's energies favour large dipoles more than r²SCAN's do, so it probably exaggerates differences between layers. The slab's free faces can set its gap. The melt's height is fixed by an assumed volume for each oxide, which the added thickness mostly repeats.", "note": "This is one small glass. Its step scatters from glass to glass by 0.6 to 1.2 V, depending on the layer, so only the mean of many is a prediction. A state's shares are as our DFT code divides it among the atoms, and another division would give other shares.", "caution": "Some of these results are doubtful; see the notes after them.", "zero_of_the_shifts": "The blank only adds HfO₂ to HfO₂, which should shift nothing, yet its vacuum step lies 0.26 ± 0.05 V from that of the stack with no layer, for an unknown cause. So the zero of these shifts is unsure by about that much, and those from the blank were mostly more negative than the measured ones. This layer's mean shift is negative from the blank and positive from the stack with no layer, so the calculation doesn't show which way it moves a threshold.", "threshold_shift_of_all_cells_V": {"mean": -0.231, "standard_error": 0.069, "cells": 121, "mean_from_the_stack_with_no_layer": 0.03}, "r2SCAN": {"vacuum_step_hafnia_less_silica_eV": -0.286, "slab_gap_eV": 2.411, "highest_filled_state_shares": {"Si": 0.0, "O": 0.95, "Hf": 0.04, "Dy": 0.0, "Sn": 0.0}, "lowest_empty_state_shares": {"Si": 0.02, "O": 0.57, "Hf": 0.07, "Dy": 0.02, "Sn": 0.32}, "threshold_shift_V": -1.24, "largest_force_left_eV_per_angstrom": 0.12, "dopants": {"Dy": {"effective_coordination_number": 4.66, "oxygen_bond_angstrom": 2.207, "share_of_its_oxygens_on_Si": 0.29, "share_of_its_oxygens_on_Hf": 0.71}, "Sn": {"effective_coordination_number": 4.82, "oxygen_bond_angstrom": 2.023, "share_of_its_oxygens_on_Si": 0.22, "share_of_its_oxygens_on_Hf": 0.78}}, "Si_O_Si_bridges": 42, "oxygens_on_one_Si": 12, "O_O_bonds": 0}, "structure_from_the_learned_potentials": {"cell_angstrom": [10.5, 10.5, 29.0], "elements": "Si Si O O Si O Si O Si Si O O O O O O Si O O Si O O Si O O O O O Si O O O O Si O O Si Si O O Si O Si Si O O Si Si O O O O O O Si O O O O O O O Si O O Si O Si Si O O Si O O O Hf Hf O Hf Hf O Hf Hf O O O O O O Hf O O O O O O O O O Hf Hf O O O Hf Hf O O O Hf O O O O Hf O Hf O O Hf Hf O Hf Hf Hf Hf O O O O O Hf O Hf O O O O O Hf O O O Hf Dy O O O Dy O Sn O Dy O Dy O O O O O O Sn O O Sn Sn", "tags": "1010111100011110001000011011000000011001111000111010100111000110000100011122122211121221221112212221211211121222212111221211212111222211212111221111111111111111111111", "positions_angstrom": [[0.87, 4.365, 11.738], [3.743, 7.962, 6.048], [9.388, 7.712, 13.159], [6.683, 7.696, 7.943], [9.127, 6.619, 12.003], [1.144, 7.6, 9.451], [6.766, 10.052, 12.495], [2.708, 5.605, 9.062], [7.82, 4.75, 7.101], [2.595, 2.684, 7.378], [5.491, 1.182, 6.215], [0.477, 1.338, 10.746], [4.282, 6.719, 11.899], [5.916, 0.515, 13.452], [6.918, 0.022, 10.949], [7.615, 5.301, 8.62], [2.109, 6.927, 8.358], [10.08, 1.79, 8.214], [6.268, 6.843, 10.344], [6.416, 6.373, 8.828], [4.412, 10.348, 8.177], [3.906, 3.559, 7.697], [4.159, 0.345, 6.64], [0.462, 2.393, 15.878], [4.511, 8.83, 10.266], [9.396, 4.462, 6.938], [5.044, 4.614, 12.941], [4.565, 0.983, 10.517], [6.806, 7.455, 6.332], [1.114, 6.364, 7.226], [6.284, 1.548, 8.711], [2.072, 2.208, 8.814], [2.573, 7.153, 5.196], [4.028, 4.717, 8.818], [5.128, 5.672, 8.165], [0.455, 3.726, 10.265], [10.08, 8.101, 9.49], [6.64, 1.864, 7.146], [7.368, 5.939, 6.076], [2.441, 4.824, 11.832], [9.92, 1.323, 16.491], [10.41, 5.64, 11.919], [0.924, 10.311, 10.949], [9.496, 8.738, 6.404], [3.752, 9.564, 5.748], [1.523, 3.654, 6.704], [3.892, 10.239, 9.73], [0.576, 2.294, 9.46], [4.506, 4.382, 10.343], [0.493, 5.216, 5.008], [7.772, 5.856, 12.5], [6.892, 3.44, 6.869], [0.677, 3.528, 13.112], [9.544, 8.254, 7.965], [1.056, 6.641, 5.634], [9.099, 7.242, 10.463], [10.217, 9.526, 10.221], [9.548, 0.131, 15.385], [3.296, 7.754, 7.613], [2.926, 1.389, 6.487], [8.011, 1.134, 6.748], [2.33, 10.12, 10.142], [4.021, 5.062, 11.75], [10.473, 7.84, 5.451], [5.292, 7.533, 5.716], [9.605, 1.288, 6.72], [10.063, 10.273, 6.338], [6.156, 1.352, 10.299], [0.107, 3.94, 6.0], [7.954, 8.522, 5.861], [10.096, 2.412, 5.612], [5.276, 7.791, 11.171], [3.296, 2.433, 19.942], [0.506, 9.514, 20.202], [1.904, 4.007, 22.175], [8.624, 0.506, 23.556], [9.801, 4.032, 19.81], [4.623, 7.512, 21.981], [3.377, 0.508, 23.566], [6.038, 2.258, 22.456], [3.182, 4.192, 18.025], [1.816, 9.111, 18.766], [0.966, 4.072, 14.994], [9.875, 4.01, 21.97], [0.634, 2.278, 20.214], [9.874, 0.509, 21.974], [4.673, 2.262, 23.932], [5.766, 9.174, 20.211], [4.623, 0.512, 21.978], [0.791, 5.758, 22.456], [8.001, 2.538, 14.035], [5.375, 0.463, 18.284], [3.254, 9.03, 20.127], [9.872, 7.51, 21.971], [1.904, 7.51, 22.176], [8.376, 1.798, 16.73], [9.922, 2.261, 23.93], [7.482, 9.259, 23.98], [7.481, 5.754, 23.985], [9.778, 0.641, 19.873], [6.038, 9.258, 22.458], [2.99, 4.136, 15.092], [0.164, 0.899, 17.904], [2.231, 2.259, 23.992], [10.07, 6.898, 16.362], [1.962, 2.381, 18.433], [5.78, 5.712, 20.372], [2.232, 9.259, 23.991], [3.251, 5.746, 20.036], [3.376, 7.508, 23.568], [7.153, 0.508, 22.164], [4.623, 4.016, 21.981], [1.903, 0.508, 22.178], [2.56, 0.452, 18.791], [0.791, 2.258, 22.46], [5.732, 2.235, 20.331], [4.401, 3.676, 16.338], [2.889, 9.583, 16.576], [9.923, 9.255, 23.931], [8.627, 7.505, 23.557], [1.763, 5.755, 18.63], [7.48, 2.256, 23.979], [4.251, 0.478, 19.973], [4.564, 7.384, 19.875], [0.79, 9.258, 22.459], [7.34, 1.003, 14.918], [7.154, 4.008, 22.166], [6.191, 9.851, 16.066], [8.634, 2.362, 19.975], [8.358, 4.73, 18.579], [7.15, 7.506, 22.172], [3.376, 4.008, 23.567], [9.922, 5.756, 23.927], [8.626, 4.006, 23.555], [0.559, 5.607, 20.265], [0.495, 7.504, 18.09], [4.673, 5.759, 23.942], [3.271, 1.956, 16.817], [2.23, 5.759, 23.987], [4.536, 4.085, 19.866], [8.144, 7.233, 16.93], [5.734, 3.959, 18.128], [4.675, 9.261, 23.937], [6.036, 5.756, 22.464], [6.87, 9.076, 18.081], [9.878, 5.238, 15.361], [0.606, 8.262, 15.244], [6.728, 2.645, 10.987], [5.712, 6.527, 14.02], [8.172, 10.086, 13.36], [4.479, 0.379, 16.458], [4.025, 7.416, 14.739], [7.121, 3.764, 12.631], [5.63, 2.024, 15.818], [7.074, 2.11, 18.56], [0.975, 9.961, 12.539], [6.114, 8.486, 12.421], [1.581, 5.974, 16.364], [5.763, 7.167, 18.209], [3.043, 7.435, 18.119], [5.948, 5.212, 15.822], [6.92, 5.654, 17.585], [0.627, 4.008, 18.241], [8.196, 10.481, 18.926], [10.091, 9.408, 13.826], [2.639, 7.671, 16.012]]}, "structure_after_r2SCAN": {"cell_angstrom": [10.5, 10.5, 29.0], "elements": "Si Si O O Si O Si O Si Si O O O O O O Si O O Si O O Si O O O O O Si O O O O Si O O Si Si O O Si O Si Si O O Si Si O O O O O O Si O O O O O O O Si O O Si O Si Si O O Si O O O Hf Hf O Hf Hf O Hf Hf O O O O O O Hf O O O O O O O O O Hf Hf O O O Hf Hf O O O Hf O O O O Hf O Hf O O Hf Hf O Hf Hf Hf Hf O O O O O Hf O Hf O O O O O Hf O O O Hf Dy O O O Dy O Sn O Dy O Dy O O O O O O Sn O O Sn Sn", "tags": "1010111100011110001000011011000000011001111000111010100111000110000100011122122211121221221112212221211211121222212111221211212111222211212111221111111111111111111111", "positions_angstrom": [[0.907, 4.319, 11.664], [3.743, 7.962, 6.048], [9.286, 7.477, 13.243], [6.683, 7.696, 7.943], [9.175, 6.477, 11.952], [1.148, 7.612, 9.446], [6.824, 9.917, 12.308], [2.713, 5.61, 9.068], [7.82, 4.75, 7.101], [2.595, 2.684, 7.378], [5.491, 1.182, 6.215], [0.494, 1.349, 10.736], [4.226, 6.636, 11.792], [6.009, 0.428, 13.244], [6.927, -0.13, 10.757], [7.615, 5.301, 8.62], [2.109, 6.927, 8.358], [10.08, 1.79, 8.214], [6.277, 6.824, 10.338], [6.416, 6.373, 8.828], [4.412, 10.348, 8.177], [3.906, 3.559, 7.697], [4.159, 0.345, 6.64], [0.595, 2.032, 15.63], [4.456, 8.78, 10.242], [9.396, 4.462, 6.938], [5.125, 4.567, 12.874], [4.586, 0.93, 10.53], [6.806, 7.455, 6.332], [1.114, 6.364, 7.226], [6.284, 1.548, 8.711], [2.072, 2.208, 8.814], [2.573, 7.153, 5.196], [4.028, 4.717, 8.818], [5.128, 5.672, 8.165], [0.439, 3.75, 10.181], [10.085, 8.104, 9.481], [6.64, 1.864, 7.146], [7.368, 5.939, 6.076], [2.489, 4.67, 11.814], [9.992, 1.034, 16.242], [10.578, 5.687, 11.86], [0.93, 10.312, 10.866], [9.496, 8.738, 6.404], [3.752, 9.564, 5.748], [1.523, 3.654, 6.704], [3.896, 10.214, 9.72], [0.574, 2.298, 9.443], [4.528, 4.311, 10.305], [0.493, 5.216, 5.008], [7.866, 5.623, 12.349], [6.892, 3.44, 6.869], [0.598, 3.414, 12.953], [9.544, 8.254, 7.965], [1.056, 6.641, 5.634], [9.134, 7.246, 10.486], [10.198, 9.559, 10.15], [9.565, -0.175, 15.191], [3.296, 7.754, 7.613], [2.926, 1.389, 6.487], [8.011, 1.134, 6.748], [2.318, 10.135, 10.045], [4.056, 4.979, 11.726], [10.473, 7.84, 5.451], [5.292, 7.533, 5.716], [9.605, 1.288, 6.72], [10.063, 10.273, 6.338], [6.179, 1.273, 10.278], [0.107, 3.94, 6.0], [7.954, 8.522, 5.861], [10.096, 2.412, 5.612], [5.218, 7.724, 11.134], [3.295, 2.084, 19.551], [0.476, 9.17, 19.846], [1.896, 3.652, 21.797], [8.616, 0.151, 23.179], [9.817, 3.693, 19.44], [4.614, 7.157, 21.603], [3.369, 0.153, 23.188], [6.03, 1.902, 22.078], [3.208, 3.869, 17.648], [1.778, 8.789, 18.441], [0.98, 3.817, 14.849], [9.867, 3.655, 21.592], [0.631, 1.93, 19.839], [9.866, 0.154, 21.596], [4.665, 1.906, 23.555], [5.753, 8.817, 19.823], [4.615, 0.157, 21.6], [0.783, 5.403, 22.078], [8.226, 2.266, 13.861], [5.376, 0.068, 17.913], [3.22, 8.686, 19.781], [9.864, 7.154, 21.593], [1.895, 7.155, 21.798], [8.491, 1.586, 16.483], [9.913, 1.906, 23.552], [7.473, 8.904, 23.602], [7.472, 5.399, 23.607], [9.747, 0.323, 19.531], [6.03, 8.903, 22.08], [3.005, 3.796, 14.785], [0.213, 0.513, 17.61], [2.222, 1.903, 23.614], [10.027, 6.65, 15.979], [1.988, 2.017, 18.043], [5.772, 5.375, 19.99], [2.224, 8.904, 23.613], [3.246, 5.413, 19.638], [3.368, 7.153, 23.19], [7.145, 0.153, 21.787], [4.615, 3.66, 21.603], [1.895, 0.153, 21.8], [2.589, 0.09, 18.388], [0.782, 1.903, 22.082], [5.714, 1.864, 19.954], [4.436, 3.378, 16.007], [3.0, 9.308, 16.111], [9.914, 8.899, 23.553], [8.619, 7.15, 23.179], [1.75, 5.417, 18.25], [7.472, 1.901, 23.601], [4.246, 0.123, 19.599], [4.545, 7.051, 19.51], [0.781, 8.902, 22.081], [7.479, 0.765, 14.71], [7.145, 3.653, 21.788], [6.298, 9.54, 15.699], [8.615, 2.045, 19.558], [8.44, 4.567, 18.278], [7.142, 7.151, 21.795], [3.368, 3.653, 23.189], [9.914, 5.4, 23.55], [8.618, 3.65, 23.177], [0.577, 5.258, 19.884], [0.453, 7.157, 17.713], [4.665, 5.404, 23.564], [3.375, 1.631, 16.461], [2.222, 5.404, 23.609], [4.532, 3.752, 19.505], [8.074, 6.957, 16.496], [5.779, 3.644, 17.806], [4.667, 8.906, 23.559], [6.028, 5.401, 22.086], [6.862, 8.728, 17.729], [9.806, 4.906, 15.177], [0.726, 8.027, 14.956], [6.798, 2.513, 11.011], [5.955, 6.428, 13.941], [8.263, 9.913, 13.09], [4.567, 0.063, 16.052], [4.139, 7.049, 14.559], [7.158, 3.588, 12.691], [5.776, 1.751, 15.605], [7.022, 1.721, 18.183], [1.024, 9.847, 12.42], [6.106, 8.396, 12.35], [1.575, 5.675, 15.968], [5.726, 6.812, 17.823], [3.003, 7.134, 17.742], [6.08, 4.848, 15.489], [6.951, 5.33, 17.282], [0.647, 3.656, 17.846], [8.193, 10.152, 18.537], [10.148, 9.195, 13.639], [2.649, 7.392, 15.679]]}, "notes_on_the_results": {"known_limit": "Where our DFT code holds a lanthanide's 4f shell in the core, it uses pslibrary's PAW files with an added f projector. That projector was set by agreement with VASP, so a repeat in VASP isn't wholly independent. "}, "run_times": ["melt and quench of 2 cells with the learned potential PET-MAD, 64 runs (166 atoms): 2,540 to 7,335 s each on 4 vCPUs (AMD EPYC, Intel Xeon).", "r²SCAN relaxation in our DFT code, 127 runs (166 atoms): 110 to 2,167 s each on 16 vCPUs (AMD EPYC, Intel Xeon).", "HSE06 single point in our DFT code, 3 runs (166 atoms): 571 to 743 s each on 16 vCPUs (AMD EPYC)."]}